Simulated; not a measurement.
{"formula": "Mg2SnGeP4", "space_group": "I-4", "property": "shifts of the vibrations at Γ with pressure", "method": {"name": "harmonic modes at Γ, from force constants by perturbation theory in r²SCAN, in cells with 2% less and more volume, with the shape and atoms relaxed", "program": "The DFT code, with our own scripts for the modes and their slopes", "known_error": "In our tests on 14 insulators without moments, half of 62 measured slopes, all under 10 cm⁻¹ per GPa, were met within 0.4, and nine in ten within 1.1."}, "notes": ["A Grüneisen parameter is −d ln ν/d ln V, and a slope is that times the frequency over the bulk modulus, both at zero pressure and 0 K.", "In our tests, two codes' Grüneisen parameters differed by up to 0.15 for lines above 170 cm⁻¹, and mostly by up to 0.4 for those from 90 to 150, and none under 90 was compared. For a line near 90 cm⁻¹ that pressure softens fast, they were −5.9 and −4.4.", "Polar modes are taken at their transverse frequencies.", "The values leave out spin–orbit coupling.", "The remaining notes are on the crystal's structure and ground state.", "The gap in r²SCAN is typically 20 to 30% too narrow, by our tests."], "structure": {"cell": {"a": 5.827, "c": 11.085}, "sites": [["Mg", "2a", 0, 0, 0], ["Mg", "2c", 0, 0.5, 0.25], ["Sn", "2b", 0, 0, 0.5], ["Ge", "2d", 0, 0.5, 0.75], ["P", "8g", 0.2329, 0.2652, 0.6309]], "relaxed_in": "r²SCAN", "starting_structure": "a calculated one from the Open Quantum Materials Database"}, "values": {"highest_mode_slope_cm-1_per_GPa": 8.3, "highest_mode_gruneisen_parameter": 1.46, "least_gruneisen_parameter_of_modes_from_50_cm-1": -1.3, "modes": [{"frequency_cm-1": 101, "symmetry": "E", "allowed_in": "Raman and infrared", "gruneisen_parameter": -1.3, "slope_cm-1_per_GPa": -2.0, "kinetic_energy_and_motion": "Sn 32%, P 30%, Ge 20%"}, {"frequency_cm-1": 123, "symmetry": "B", "allowed_in": "Raman and infrared", "gruneisen_parameter": -0.2, "slope_cm-1_per_GPa": -0.4, "kinetic_energy_and_motion": "Sn 43%, Mg 31%, P 25%"}, {"frequency_cm-1": 144, "symmetry": "B", "allowed_in": "Raman and infrared", "gruneisen_parameter": -0.2, "slope_cm-1_per_GPa": -0.5, "kinetic_energy_and_motion": "Ge 40%, Mg 37%, P 22%"}, {"frequency_cm-1": 144, "symmetry": "E", "allowed_in": "Raman and infrared", "gruneisen_parameter": -0.4, "slope_cm-1_per_GPa": -0.9, "kinetic_energy_and_motion": "P 40%, Mg 30%, Ge 18%"}, {"frequency_cm-1": 251, "symmetry": "E", "allowed_in": "Raman and infrared", "gruneisen_parameter": 1.19, "slope_cm-1_per_GPa": 4.5, "kinetic_energy_and_motion": "Mg 56%, Ge 22%"}, {"frequency_cm-1": 266, "symmetry": "B", "allowed_in": "Raman and infrared", "gruneisen_parameter": 0.94, "slope_cm-1_per_GPa": 3.7, "kinetic_energy_and_motion": "Mg 48%, Ge 23%, Sn 17%"}, {"frequency_cm-1": 275, "symmetry": "A", "allowed_in": "Raman", "gruneisen_parameter": 1.06, "slope_cm-1_per_GPa": 4.4, "kinetic_energy_and_motion": "P 100%"}, {"frequency_cm-1": 303, "symmetry": "A", "allowed_in": "Raman", "gruneisen_parameter": 1.18, "slope_cm-1_per_GPa": 5.4, "kinetic_energy_and_motion": "P 100%"}, {"frequency_cm-1": 329, "symmetry": "E", "allowed_in": "Raman and infrared", "gruneisen_parameter": 1.69, "slope_cm-1_per_GPa": 8.3, "kinetic_energy_and_motion": "P 59%, Mg 34%"}, {"frequency_cm-1": 336, "symmetry": "B", "allowed_in": "Raman and infrared", "gruneisen_parameter": 1.23, "slope_cm-1_per_GPa": 6.2, "kinetic_energy_and_motion": "P 56%, Mg 36%"}, {"frequency_cm-1": 337, "symmetry": "A", "allowed_in": "Raman", "gruneisen_parameter": 1.27, "slope_cm-1_per_GPa": 6.4, "kinetic_energy_and_motion": "P 100%; stretches Ge–P"}, {"frequency_cm-1": 349, "symmetry": "E", "allowed_in": "Raman and infrared", "gruneisen_parameter": 1.46, "slope_cm-1_per_GPa": 7.6, "kinetic_energy_and_motion": "P 62%, Mg 31%"}, {"frequency_cm-1": 363, "symmetry": "B", "allowed_in": "Raman and infrared", "gruneisen_parameter": 1.39, "slope_cm-1_per_GPa": 7.5, "kinetic_energy_and_motion": "P 81%; stretches Ge–P"}, {"frequency_cm-1": 365, "symmetry": "E", "allowed_in": "Raman and infrared", "gruneisen_parameter": 1.5, "slope_cm-1_per_GPa": 8.2, "kinetic_energy_and_motion": "P 66%, Mg 17%, Ge 16%; stretches Ge–P"}, {"frequency_cm-1": 381, "symmetry": "B", "allowed_in": "Raman and infrared", "gruneisen_parameter": 1.46, "slope_cm-1_per_GPa": 8.3, "kinetic_energy_and_motion": "P 70%, Mg 28%"}], "bulk_modulus_GPa": 67, "percent_change_of_axes_for_1_percent_of_volume": {"a": 0.32, "c": 0.37}}, "ground_state": {"method": "r²SCAN", "program": "dft", "energy_above_hull_meV_per_atom": 7, "magnetic_order": "none"}, "notes_on_the_results": {"notes": ["A separate calculation of its harmonic spectrum, by frozen waves, found no imaginary mode at its own wavevectors."]}, "run_times": {"this_property": ["r²SCAN relaxation in a fixed cell, 5 runs (8 atoms, 200 k-points): from 6 s (1 step) to 13 s (3 steps) on 16 vCPUs (AMD EPYC), summing to 47 s.", "r²SCAN DFPT Γ-point phonons with their ground state, 3 runs (8 atoms, 75 k-points): 12 to 23 s each on 16 vCPUs (AMD EPYC), summing to 48 s.", "Together these used 25 vCPU-minutes."]}}